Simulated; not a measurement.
{"formula": "Nb2Al3", "space_group": "Fdd2", "property": "orbital make-up of the electronic states", "method": {"name": "r²SCAN, with Löwdin's projections of the states", "program": "our DFT code", "known_error": "In our tests on 61 crystals, our DFT code and VASP agreed within 0.05 eV on a centre and 1 point on a share nine times in ten, but another choice of orbitals often changes a share by 10 to 60% of itself, and typically moves a centre by 0.1 eV, or by 0.3 for an early metal's d and 0.7 for a metal's p."}, "notes": ["Our DFT code projects the states on free atoms' orbitals, made orthogonal by Löwdin's method, and our own script averages over energy, so counts and shares are approximate.", "A shell's centre is the mean energy of the middle 80% of its filled states, over all its element's atoms, and its marks are the means around their 10% and 90% points. Its count includes its share of the bonds, so a formally empty shell has one too.", "Energies are from the Fermi level, and states are counted down to −17 eV. A shell may have gaps between its marks, so its centre is a mean and needn't be a level. Weight in a distant band can pull a mark far out, and the centre too.", "Densities of states are of both spins, and are converged to about 5%, except beside narrow peaks and in dips. Those at the Fermi level are averaged over about 0.1 eV, so beside a steep edge they take in its tail.", "The rest of the states lies in shells that aren't named, such as most elements' outer s, or in no orbital, as between the atoms. Most metals' empty p shells aren't projected on, so their neighbours' counts and shares take in part of that weight."], "structure": {"cell": {"a": 9.195, "b": 13.242, "c": 5.341}, "sites": [["Nb", "16b", 0.0639, 0.1958, 0], ["Al", "8a", 0, 0, 0.1188], ["Al", "16b", 0.0651, 0.1126, 0.514]], "relaxed_in": "r²SCAN", "starting_structure": "a calculated one, made by putting other elements into a structure from the Materials Project or the Crystallography Open Database and relaxing it with the learned potential PET-OMat"}, "values": {"filled_shells": {"Nb 4d": {"electrons_per_atom": 4.5, "centre_eV": -2.3, "lower_mark_eV": -5.1, "upper_mark_eV": -0.6}, "Al 3p": {"electrons_per_atom": 2.1, "centre_eV": -3.68, "lower_mark_eV": -7.5, "upper_mark_eV": -1.5}}, "states_at_the_fermi_level_per_eV_per_atom": 0.53, "mean_states_per_eV_per_atom_in_ranges_from_the_fermi_level": {"−1.5 to 0 eV": 0.42, "−0.3 to 0 eV": 0.48, "0 to 0.3 eV": 0.62, "0 to 1.5 eV": 0.63}, "shares_at_the_fermi_level_percent": {"Nb 4d": 79, "Al 3p": 16, "the rest": 6}, "states_at_the_fermi_level_per_eV_per_atom_of_its_element": {"Nb 4d": 1.04, "Al 3p": 0.14}}, "ground_state": {"method": "r²SCAN", "program": "our DFT code", "energy_above_hull_meV_per_atom": 60, "magnetic_order": "none"}, "notes_on_the_results": {"notes": ["Within 1.5 eV of the Fermi level the density of states, per eV and atom and averaged over about 0.1 eV, is highest (0.96) at the lower end of that range. Within 1.5 eV of the Fermi level it is lowest (0.23) at −0.80 eV."]}, "run_times": {"this_property": ["Our DFT code, r²SCAN single point with density of states (10 atoms, 8×8×8 k-mesh, 15×15×15 k-mesh for the density of states): 42 s on 16 vCPUs (AMD EPYC)."]}}